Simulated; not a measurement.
{"formula": "AuSb2O6", "space_group": "P4_2/mnm", "property": "lattice thermal conductivity", "of": {"temperature_K": 300}, "method": {"name": "harmonic phonons by finite displacements in r²SCAN", "program": "Our DFT code for the forces and phonopy 4.13 for the interpolation, with our own scripts for the force constants and sums", "known_error": "In our tests of r²SCAN, 11 of 136 crystals with a measured structure had an imaginary mode, and in 7 crystals whose lowest mode was at 20i to 73i cm⁻¹, VASP's lay within 9 cm⁻¹ of it."}, "notes": ["Its magnetic state has less symmetry than its space group, as has any distortion that comes with it, which can split modes, and where it makes two kinds of one named point, the softer is listed.", "The electrons are smeared by 0.15 eV, which weakens any anomaly that comes from the Fermi surface.", "The k-points can move a metal's low modes far: in our tests a denser mesh raised one by half in one metal, and made a large imaginary one real in another.", "The spectrum is that of this magnetic state, and weak moments that the real metal lacks could hide an instability.", "The values leave out spin–orbit coupling.", "The remaining notes are on the crystal's structure and ground state.", "Without a U, r²SCAN can turn an insulating oxide or halide with moments into a metal.", "r²SCAN can give a metal moments that are too large, or that the real one lacks, and can choose the wrong order."], "caution": "Some of these results are doubtful; see the notes after them.", "values": {"conductivity_W_per_m_K": null}, "structure": {"cell": {"a": 4.761, "c": 9.802}, "sites": [["Au", "2a", 0, 0, 0], ["Sb", "4e", 0, 0, 0.3317], ["O", "4f", 0.3189, 0.3189, 0], ["O", "8j", 0.2917, 0.2917, 0.3137]], "relaxed_in": "r²SCAN", "starting_structure": "a calculated one from the Alexandria database"}, "ground_state": {"method": "r²SCAN", "program": "our DFT code", "energy_above_hull_meV_per_atom": 109, "magnetic_order": "antiferromagnetic"}, "notes_on_the_results": {"notes": ["No conductivity was calculated, since the Boltzmann equation needs every phonon to be real.", "The imaginary modes weren't calculated again with more k-points, although too few can make one where the bands are steep.", "There are imaginary modes at 8 of the 8 wavevectors that were calculated. The lowest calculated mode is 191i cm⁻¹ at M. It has 97% of its kinetic energy on O. O moves furthest. So in r²SCAN the crystal would distort at 0 K, but that functional can invent such a mode in a magnetic metal. In our test it gave a stable ferromagnet (hcp Co) a mode of about 250i cm⁻¹ in two codes, where PBEsol has a real one at 266 cm⁻¹.", "The remaining notes are on the crystal's structure and ground state.", "Another structure of this formula, one built by analogy with a form of CuSb₂O₆, in space group P2_1/c, lies 13 meV per atom below the crystal."]}, "run_times": {"this_property": ["Our DFT code, r²SCAN single point, 132 runs (spin-polarised): from 44 s (36 atoms, 96 k-points) to 5.2 min (72 atoms, 48 k-points) on 16 vCPUs, summing to 5.0 h.", "phonopy, phonon spectrum and thermal properties from given force constants (18 atoms): 2 s on 4 vCPUs (AMD EPYC).", "phonopy, phonon density of states from given force constants (18 atoms): 2 s on 4 vCPUs (AMD EPYC).", "Together these used 80 vCPU-hours."]}}